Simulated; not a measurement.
{"formula": "Sr5Ta4O15", "space_group": "P-3m1", "property": "relaxed structure and formation energy", "method": {"name": "r²SCAN", "program": "dft", "known_error": "On oxides and halides in our tests, it missed measured formation enthalpies by 0.07 eV per atom and volumes by 1% on average. Its competing phases and elements may have used any of our builds. Put on one zero, their energies agreed within 0.13 meV per atom in nine of ten, but about one magnetic run in fifty ended in another state."}, "notes": ["A learned potential took the relaxation's first steps, and DFT finished it. No distortion of lower symmetry was looked for, except any that an order of spins or orbitals brings, so the crystal may be unstable against one.", "The values with spin–orbit coupling rest on a further run, with no atom moved. All the others leave it out.", "The hull is built from a list of measured and predicted phases of these elements, in the same method. Most of those were relaxed by a learned potential and then loosely by DFT, which in a few left the potential's cell as it was.", "In our tests the cohesive energies of 22 transition metals missed by 0.4 eV per atom on average, and a compound carries its elements' errors in proportion.", "A label such as Sr1 counts that element's sites, in the structure's order.", "The formation energy is relative to fcc Sr (ferromagnetic in r²SCAN, unlike the real metal; the moments lower that metal by about 8 meV per Sr atom), bcc Ta and O₂ molecules.", "The relaxed crystal is itself among the listed phases, one from the Materials Project.", "In a wide-gap oxide of Ti, V, Nb, Ta, Mo or W, the gap in r²SCAN is typically 0 to 15% below the measured edge of absorption, by our tests.", "With spin–orbit coupling a gap in r²SCAN is usually too narrow, so it needn't be nearer the real one than the gap without."], "values": {"formation_energy_eV_per_atom": -3.314, "energy_above_hull_meV_per_atom": 14, "cohesive_energy_eV_per_atom": 6.79, "band_gap_eV": 3.56, "gap_is_direct": false, "least_direct_gap_eV": 3.6, "density_g_per_cm3": 7.27, "volume_Å3_per_atom": 13.34, "magnetic_order": "none", "formation_energy_with_spin_orbit_eV_per_atom": -3.312, "band_gap_with_spin_orbit_eV": 3.45, "least_direct_gap_with_spin_orbit_eV": 3.48, "dimensions_of_bonding": 3, "is_polar": false, "nearest_neighbours_Å": {"Ta–O": 1.86, "Sr–O": 2.53}, "neighbours": {"Sr1": "12 O (6 at 2.75 and 6 at 2.83 Å) [SrO₁₂ cuboctahedron]", "Sr2": "12 O (3 at 2.53, 6 at 2.85 and 3 at 3.04 Å) [SrO₁₂ cuboctahedron]", "Sr3": "12 O (3 at 2.53, 6 at 2.89 and 3 at 3.30 Å) [SrO₁₂ anticuboctahedron]", "Ta1": "6 O (3 at 1.86 and 3 at 2.17 Å) [TaO₆ octahedron, uneven bonds, angles 80 to 101°]", "Ta2": "6 O (3 at 1.94 and 3 at 2.03 Å) [TaO₆ octahedron, angles 88 to 95°]", "O1": "2 Ta at 2.03 Å (180° apart) and 4 Sr (2 at 2.83 and 2 at 3.04 Å)", "O2": "2 Ta at 1.94 and 2.17 Å (170° apart) and 4 Sr (1 at 2.75, 2 at 2.85 and 1 at 3.30 Å)", "O3": "1 Ta at 1.86 Å and 4 Sr (2 at 2.53 and 2 at 2.89 Å)"}, "shortest_distances_of_other_pairs_Å": {"Sr–Ta": 3.45, "Sr–Sr": 3.55}, "lowest_mixture_of_other_formulas": [{"formula": "Sr2Ta2O7", "space_group": "Cmcm", "share_of_atoms": 0.688, "formation_energy_eV_per_atom": -3.331, "structure_is_from": "the Materials Project"}, {"formula": "Sr4Ta2O9", "space_group": "P2_1/c", "share_of_atoms": 0.312, "formation_energy_eV_per_atom": -3.276, "structure_is_from": "Alexandria"}], "energy_above_that_mixture_meV_per_atom": -1}, "measured": ["Measured: band gap 4.75 eV (powder).", "Measured: band gap 4.75 eV (hexagonal, powder)."], "structure": {"cell": {"a": 5.661, "c": 11.538}, "sites": [["Sr", "1a", 0, 0, 0], ["Sr", "2d", "1/3", "2/3", 0.2219], ["Sr", "2d", "1/3", "2/3", 0.5598], ["Ta", "2c", 0, 0, 0.3179], ["Ta", "2d", "1/3", "2/3", 0.8952], ["O", "3e", 0.5, 0, 0], ["O", "6i", 0.1651, 0.8349, 0.8074], ["O", "6i", 0.1687, 0.8313, 0.3908]], "relaxed_in": "r²SCAN", "before_relaxation": {"source": "a calculated one from the Materials Project", "space_group": "P-3m1", "cell": {"a": 5.669, "c": 11.543}, "sites": [["Sr", "1a", 0, 0, 0], ["Sr", "2d", "1/3", "2/3", 0.2222], ["Sr", "2d", "1/3", "2/3", 0.5604], ["Ta", "2c", 0, 0, 0.3181], ["Ta", "2d", "1/3", "2/3", 0.8953], ["O", "3e", 0.5, 0, 0], ["O", "6i", 0.1651, 0.8349, 0.8071], ["O", "6i", 0.1688, 0.8312, 0.3913]]}}, "notes_on_the_results": {"notes": ["Through its 12 O, Sr1 shares faces with 6 Sr and 8 Ta, and corners with 12 Sr. Through its 12 O, Sr2 shares faces with 7 Sr and 7 Ta, and corners with 9 Sr. Through its 12 O, Sr3 shares faces with 7 Sr and 4 Ta, and corners with 9 Sr and 3 Ta. Through its 6 O, Ta1 shares faces with 7 Sr, and corners with 3 Sr and 3 Ta (Ta–O–Ta 170°). Through its 6 O, Ta2 shares faces with 8 Sr, and corners with 6 Ta (Ta–O–Ta 170 to 180°).", "The crystal lies 14 meV per atom above another structure of this formula, one from the Materials Project in space group P-3c1. That structure has a formation energy of −3.329 eV per atom and 13.3 Å³ per atom, and is listed with 48 atoms in its primitive cell. On its own mesh of k-points, that structure's gap is 3.9 eV in r²SCAN.", "No moments survive from a start with parallel spins.", "The band gap is indirect, from A to Γ. At their nearest, the two edges' k-points lie 0.27 Å⁻¹ apart. The least direct gap lies at Γ."]}, "run_times": {"relaxation_and_ground_state": ["The learned potential PET-MAD, first guess at the structure, which DFT may not use (24 atoms): 14 s on 4 vCPUs (AMD EPYC).", "r²SCAN single point, 3 runs (24 atoms): from 11 s (36 k-points) to 27 s (36 k-points, spin-polarised) on 4 vCPUs, summing to 52 s.", "r²SCAN relaxation (24 atoms, 36 k-points, 6 steps): 14 s on 4 vCPUs (Intel Xeon Platinum 8488C).", "r²SCAN single point with band energies (24 atoms, 36 k-points, bands at 51 k-points): 9 s on 16 vCPUs (AMD EPYC).", "r²SCAN single point with band energies (24 atoms, 36 k-points, bands at 14 k-points): 14 s on 4 vCPUs (AMD EPYC).", "r²SCAN+SOC single point with band energies, 2 runs (24 atoms, 36 k-points): 15 s (bands at 9 k-points) and 24 s (with a search for the band edges over many further k-points) on 16 vCPUs (AMD EPYC).", "Together these used 19 vCPU-minutes."]}}